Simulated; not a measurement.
{"film": "amorphous InGaZnO₄ (cooled at 3 K/ps)", "defect": "a proton", "series": "Protons in whole cells of amorphous In–Ga–Zn oxides, from film to film", "method": "Plane-wave PAW DFT in our DFT code, at the one k-point (¼, ¼, ¼) and at the film's own fixed lattice. r²SCAN found the structures, with the middle of a smooth cutoff at 330 eV in the searches and then at 540 eV. HSE06, DD-PBE0 and HISS are single points at those structures, at 510 eV. DD-PBE0 has 1/ε∞ = 0.275 of exact exchange, by the film's calculated ε∞, and HISS is a double range-separated hybrid. An even number of electrons was relaxed without spin, and then tested for a lower magnetic state in r²SCAN, but not in the hybrids. \"HSE06, relaxed\" has each structure converged again in HSE06. The search alone was at the k-point (½, ½, ½). A site is named by the metals about its O in the perfect film. The proton was relaxed from three starts on every O, and from more on the lower ones, with no anneal of the film. The hydride was relaxed in holes throughout the cell, and again about the lowest. A minimum or a hop wasn't kept if its atoms that move over 0.5 Å are 20 or more, and form a chain across the cell, and so join their own images. A glass can relax for good when it's disturbed. So at low or limiting minima the defect was undone and the film relaxed, and any gain of over 0.05 eV was added back there, and at each minimum that is nearer to that film than to the first. That test can miss a gain, so a low site may still owe some of its depth to one. It can also find a gain that a form hadn't taken, which puts that form too high. At −1, H was also searched throughout the cell as a hydroxyl beside two electrons that metals trap, mostly by drawing two metals together as the O between them made way. That search was at (¼, ¼, ¼), and passed over any form whose undoing left the glass itself lower. Each such form has its own correction for images. It had no hops, so how fast it arises is unknown. Hops between those minima were then tried in rounds, the likeliest to carry the flow first, by nudged elastic bands or from guessed saddles, and each saddle was converged and relaxed down both sides. It gets the lesser of their gains, and lies no lower than either. A converged elastic band also joins its own ends, at its top, and a low one that failed to was run longer, with twice the images. A band can step over a narrow saddle or a gain, or pass through a minimum or a hop that spans the cell, and so may join its ends too low. The search paired only minima whose O lie within 3.5 Å in the perfect film, and tried at most two hops between two O. But the film can shift two O together, so a last stage also allowed pairs whose O lie further apart, and any hop that was guessed to be low. It tried those that were likely to lower the way across, in up to six rounds. The long-range barrier is the top of the lowest way that was found from a site to its own periodic image, over the cell's lowest site, without the zero-point energy. The diffusivity D is that of one defect in equilibrium on the whole periodic network, as the mean of three axes. The search aims at the lowest way in any direction, so D is often that of one channel, which repeats from cell to cell. Rates are from harmonic transition-state theory with quantum modes and no thermal expansion, times Skodje and Truhlar's tunnelling factor for a parabolic barrier. A prefactor is one saddle's rate divided by exp(−barrier/kT), so it includes the zero-point energy, which the barrier leaves out. Every method's rate has r²SCAN's prefactor, in which any other mode within 15 cm⁻¹ of zero counts as 15. The modes are the whole cell's, at the search's settings. A site's share of the time includes its vibrations' free energy, and a rate from the lowest site counts only for that site's share. Only the sites and saddles that matter most were converged at 540 eV, and have their own hybrids and modes. The rest keep the search's energies, moved as those moved on average, though a hybrid can reorder them by a few tenths of an eV. A linear fit of ours, of the hybrids' energies to interatomic distances, then picked any further minima of charge +1 that a hybrid might put under the lowest, and up to three of those were converged too. One was passed over if it lay in another relaxed film, or if its own or a neighbour's undoing showed a gain in r²SCAN, or by that fit one of over half its depth in a hybrid. No value is the fit's. It also picked saddles to converge, where their assumed heights made a hybrid's way across seem too low or too high. A step's free energy is never taken as lower than that of either end. Where unconverged minima more than halved D in that way, the weightiest were converged too. A missed hop would make D too low, and a missed deeper site too high. A real film also has rarer and deeper sites than one cell, and other defects that trap, so fewer defects should move more slowly there. A formation energy has the Fermi level at the same method's conduction edge, with the atoms at rest, counts O from ½O₂ and H from ½H₂, and has Kumagai and Oba's correction for a charge's images, as the mean over the cell's converged structures at that charge. The level is the Fermi level at which the lowest forms that were found at the two charges tie, wherever they lie in the cell. It's counted from that edge, so one in the gap is negative. D at the edge is for the Fermi level at the conduction edge, if the proton freely becomes the cell's lowest hydride or, where that was searched, its lowest hydroxyl beside two trapped electrons, which are assumed not to move. It counts H's own three modes in each. A hydride can in fact hop, which may raise it by several decades where the (+1/−1) level is in the gap, while a lower form at −1 would lower it. In, Ga and Zn count as bonded to O within 2.65, 2.35 and 2.5 Å, and to H within 2.45, 2.2 and 2.25. A bond to O is broken or made if it passes that by 0.15 Å on both sides.", "film's_making": "The film is modelled by 8 cubic, periodic and stoichiometric cells of 168 atoms, with no surface and no hydrogen of their own. A learned potential cooled each from a melt, at 3 K/ps from 1,900 to 700 K, at no pressure. r²SCAN relaxed the cells to zero pressure, though a cube keeps a shear stress of about 1 GPa, and aged them: it put a vacancy (neutral, and +2) or a proton at each O, or a hydride beside each metal atom, relaxed, undid that and relaxed again, and kept any form that was over 0.04 eV lower with no O–O or metal–metal bond. A wider search can still find lower ones. A sputtered or ALD film isn't made so, and its structure may differ.", "known_errors": "In six cells of different compositions, r²SCAN's search went on with more starts at every O and about 70% more hops, but within its limits on which minima it pairs. That moved the barrier by at most 0.04 eV (3%), and D at 300 °C by at most 0.4 of a decade. An anneal by a learned potential, of 32 ps at up to 900 K, then led to a deeper site in two, by 0.12 and 0.18 eV (9 and 15% of the barrier, and about a decade in D), or in all six, by up to 0.5, if changes that span the cell count. In 14 cells the lowest site and the two weightiest saddles were converged again in a cell eight times as large, in r²SCAN at the lower cutoff and with no new search. The heights of 27 saddles moved by 0.12 eV (root mean square; 9% of the mean barrier), and by up to 0.3, while 1 didn't converge. None of those cells was of lowered density. Some of a site's depth in a hybrid may be a gain of the film's that r²SCAN lacks. The remaining tests were of single hops in such films. At the full cutoff and with opposite finite differences, 12 hops' r²SCAN prefactors moved by 0.08 of a decade (root mean square; 20%), but the harmonic approximation itself wasn't tested. At the same structures, 31 r²SCAN barriers differed in VASP by 0.05 eV (root mean square; 6%). Against the RPA at the same structures, 36 barriers of defects with H were on average 12% lower in r²SCAN, and 7 to 8% in HSE06 and DD-PBE0, while HISS's scattered by 12%. For 24 of bare vacancies, the root mean square difference was 5% in HSE06 and DD-PBE0, 10% in r²SCAN and 14% in HISS.", "lab_check": "For H⁺ in crystalline In₂O₃, HSE06's diffusivity at 450 °C was 6 times the measured one, within our bar of 30 times, but its activation energy was 44% (0.21 eV) too high, which misses our bar of 25%. In amorphous InGaZnO₄, HSE06's diffusivity (a geometric mean of eight cells) was off from four measured ones by a factor of 12 (from the logarithms' root mean square), within the bar of 30, being about 12 times too low at 100 °C and 19 times too high at 400. Its activation energy was 54% (0.44 eV) over the slope through those four, which misses the bar of 25%, and the other methods' were 46 to 68% over. The search was widened after the first comparison, in which HSE06 had a factor of 14 and 61%. The four are from one study, by way of a later paper's figure, of films rich in H whose ratio we took to be 1:1:1, and don't lie on one line: deuterium's slope up to 200 °C is 0.89 eV, and H's from 300 °C is 1.29. In crystalline ZnO, where we set no bar as measured slopes disagree, HSE06's diffusivity at 300 °C was about 85 times two measured ones, which traps may lower. Models of films' anneals and transistors' drift that were built on like calculations have missed their tests against measurements.", "cell": {"name": "cell 1", "atoms": "In24 Ga24 Zn24 O96", "side_Å": 12.86, "film's_density_g/cm³": 5.88, "defects_per_cm³": "5e+20"}, "search": "432 relaxations and 376 tried hops (16 of them in the last stage) gave 341 minima and 324 saddles that were kept. Of those, 6 sites and 18 tops were converged at 540 eV and kept, which in r²SCAN at 300 °C have 98% of the defect's time and 62% of the resistance. The main ones are given.", "lowest_sites": [{"site": "O 109 (In2Ga)", "hydrogen": [{"nearest_O_Å": 0.983, "next_O_Å": 1.81, "between_those_O_Å": 2.72, "nearest_O's_metals": "Ga at 1.95 Å (5 O), In at 2.12 Å (6 O)", "Bader_charge_e": 0.61}], "film's_change": {"furthest_move": "Ga by 1.19 Å", "move_over_0.5_Å": "2 Ga, 2 O and 1 Zn", "bonds_broken": "2 In–O and 3 Ga–O", "bonds_made": "3 Ga–O and 1 Zn–O"}, "over_the_lowest_eV": {"r²SCAN": 0.0, "HSE06": 0.0, "DD-PBE0": 0.0, "HISS": 0.07, "HSE06, relaxed": 0.0}, "share_of_the_defect's_time_in_r²SCAN": {"100 °C": "69%", "400 °C": "41%"}}, {"site": "O 81 (In2Ga)", "hydrogen": [{"nearest_O_Å": 0.972, "next_O_Å": 2.2, "between_those_O_Å": 3.1, "nearest_O's_metals": "Ga at 1.94 Å (5 O), In at 2.29 Å (6 O), In at 2.61 Å (6 O)", "Bader_charge_e": 0.59}], "film's_change": {"furthest_move": "O by 0.58 Å", "move_over_0.5_Å": "1 O"}, "over_the_lowest_eV": {"r²SCAN": 0.06, "HSE06": 0.12, "DD-PBE0": 0.12, "HISS": 0.17, "HSE06, relaxed": 0.1}, "share_of_the_defect's_time_in_r²SCAN": {"100 °C": "27%", "400 °C": "44%"}}, {"site": "O 90 (In2GaZn)", "hydrogen": [{"nearest_O_Å": 1.0, "next_O_Å": 1.7, "between_those_O_Å": 2.66, "nearest_O's_metals": "Zn at 2.05 Å (4 O), In at 2.14 Å (6 O), In at 2.19 Å (5 O)", "Bader_charge_e": 0.63}], "film's_change": {"furthest_move": "O by 1.10 Å", "move_over_0.5_Å": "6 O, 3 Ga and 1 Zn", "bonds_broken": "2 In–O, 4 Ga–O and 3 Zn–O", "bonds_made": "2 In–O, 4 Ga–O and 3 Zn–O"}, "over_the_lowest_eV": {"r²SCAN": 0.19, "HSE06": 0.11, "DD-PBE0": 0.09, "HISS": 0.0, "HSE06, relaxed": 0.1}, "share_of_the_defect's_time_in_r²SCAN": {"100 °C": "0%", "400 °C": "0%"}, "notes": ["Here or in a minimum beside it the film itself has relaxed for good, for which 0.48 eV, from the search, was added to every method's energy."]}], "lowest_way_across_in_r²SCAN": {"steps": 24, "sites": "O 153 (InGaZn), O 102 (InGa2), O 136 (Ga3), O 166 (InGaZn2), O 88 (In2Zn), O 98 (In2Ga), O 127 (InGa2Zn), O 81 (In2Ga), O 99 (InZn2), O 96 (GaZn2), O 152 (InGaZn), O 140 (GaZn2), O 124 (In2Ga), O 160 (InGaZn), O 153 (InGaZn)"}, "limiting_steps": [{"step": "the proton turns on its O", "top": "a saddle", "sites": ["Ga3"], "H_moves_Å": 2.69, "film's_change": {"furthest_move": "O by 0.69 Å", "move_over_0.5_Å": "2 O", "bonds_broken": "1 Ga–O"}, "hydrogen": [{"nearest_O_Å": 0.969, "next_O_Å": 2.07, "between_those_O_Å": 2.73, "nearest_O's_metals": "Ga at 1.94 Å (4 O), Ga at 1.95 Å (4 O)", "Bader_charge_e": 0.56}], "atoms_within_3.5_Å_of_the_moving_H_xyz": "H 0.00 0.00 0.00; O 0.14 0.94 0.21; O -1.81 -0.82 -0.57; Zn -0.36 -2.07 0.05; Ga -0.81 1.51 -1.39; Ga 0.21 0.65 2.14; O 0.34 -1.18 1.91; O 0.99 -1.70 -1.35; O -0.56 0.38 -2.82; In 2.96 -1.17 -0.46; Zn -1.77 -1.20 -2.46; O 2.69 0.59 -1.76; O 0.57 2.74 -1.68; Zn 1.33 -0.28 -2.99; O -1.31 1.37 2.83; Ga 2.29 2.28 -1.13", "imaginary_wavenumber_cm⁻¹": 362, "over_the_lowest_site_eV": {"r²SCAN": 1.26, "HSE06": 1.3, "DD-PBE0": 1.3, "HISS": 1.34, "HSE06, relaxed": 1.28}, "prefactor_from_r²SCAN's_lowest_site_THz": {"100 °C": 30.0, "200 °C": 36.0, "300 °C": 41.0, "400 °C": 44.0}, "share_of_the_network's_resistance_in_r²SCAN": {"100 °C": "42%", "400 °C": "14%"}}, {"step": "the proton turns on its O", "top": "a saddle", "sites": ["InGaZn"], "H_moves_Å": 2.4, "film's_change": {"furthest_move": "O by 0.57 Å", "move_over_0.5_Å": "1 O", "bonds_broken": "1 In–O"}, "hydrogen": [{"nearest_O_Å": 0.963, "next_O_Å": 2.39, "between_those_O_Å": 3.23, "nearest_O's_metals": "Ga at 1.86 Å (4 O), Zn at 1.93 Å (5 O)", "Bader_charge_e": 0.55}], "atoms_within_3.5_Å_of_the_moving_H_xyz": "H 0.00 0.00 0.00; O 0.26 -0.88 -0.31; Ga -1.07 -1.40 -1.50; Zn -1.88 1.31 -0.56; O -0.16 2.31 -0.59; Zn 1.35 -1.74 1.04; O -2.41 -0.56 -0.57; In 1.60 1.91 0.67; O 2.67 -0.01 0.10; O 1.26 0.88 -2.60; O 0.60 1.79 2.43; Ga 2.61 -0.10 -1.78; O -2.12 -0.45 2.45; O 1.99 -0.68 2.65; O -2.13 2.43 1.05; Zn -1.69 1.44 2.61; Ga -3.04 -1.24 1.10; O -0.79 -1.02 -3.24", "imaginary_wavenumber_cm⁻¹": 277, "over_the_lowest_site_eV": {"r²SCAN": 1.29, "HSE06": 1.38, "HSE06, relaxed": 1.37}, "prefactor_from_r²SCAN's_lowest_site_THz": {"100 °C": 300.0, "200 °C": 330.0, "300 °C": 350.0, "400 °C": 370.0}, "share_of_the_network's_resistance_in_r²SCAN": {"100 °C": "12%", "400 °C": "3%"}, "sets_the_barrier_in": ["r²SCAN", "HSE06", "DD-PBE0", "HISS", "HSE06, relaxed"]}, {"step": "the proton turns on its O", "top": "a saddle", "sites": ["InZn3"], "H_moves_Å": 2.33, "film's_change": {"furthest_move": "O by 0.82 Å", "move_over_0.5_Å": "1 O and 1 Zn", "bonds_broken": "2 In–O and 1 Zn–O", "bonds_made": "1 In–O and 1 Ga–O"}, "hydrogen": [{"nearest_O_Å": 0.969, "next_O_Å": 1.99, "between_those_O_Å": 2.87, "nearest_O's_metals": "Zn at 1.97 Å (4 O), In at 2.09 Å (4 O)", "Bader_charge_e": 0.58}], "imaginary_wavenumber_cm⁻¹": 75, "over_the_lowest_site_eV": {"r²SCAN": 1.42, "HSE06": 1.55, "DD-PBE0": 1.56, "HISS": 1.69, "HSE06, relaxed": 1.52}, "prefactor_from_r²SCAN's_lowest_site_THz": {"100 °C": 200.0, "200 °C": 200.0, "300 °C": 210.0, "400 °C": 210.0}, "share_of_the_network's_resistance_in_r²SCAN": {"100 °C": "4%", "400 °C": "7%"}}], "long-range_barrier_eV": {"r²SCAN": 1.29, "HSE06": 1.39, "HSE06, relaxed": 1.37}, "its_range_across_methods": {"eV": 0.24, "percent_of_their_mean": 17}, "that_barrier_plus_the_lowest_site's_formation_energy_eV": {"r²SCAN": 0.1, "HSE06": 0.32, "DD-PBE0": 0.72, "HISS": 0.72, "HSE06, relaxed": 0.35}, "level_(+1/−1)_between_the_lowest_forms,_with_H⁻_alone_at_−1,_from_the_conduction_edge_eV": {"r²SCAN": 1.09, "HSE06": 0.95, "DD-PBE0": 0.54, "HISS": 0.59, "HSE06, relaxed": 0.89}, "that_level_with_the_lower_of_H⁻_and_a_hydroxyl_beside_two_trapped_electrons_eV": {"r²SCAN": 0.81, "HSE06": 0.66, "DD-PBE0": 0.27, "HISS": 0.36, "HSE06, relaxed": 0.61}, "methods_agree_on_that_one's_sign": true, "diffusivity": {"100 °C": {"log10_of_D_in_cm²/s": {"r²SCAN": -17.9, "HSE06": -18.7, "DD-PBE0": -18.8, "HISS": -19.5, "HSE06, relaxed": -18.4}, "range_in_decades": 1.6, "log10_of_D_at_the_edge": "the same", "proton's_over_deuteron's_in_r²SCAN": 1.5}, "200 °C": {"log10_of_D_in_cm²/s": {"r²SCAN": -14.2, "HSE06": -14.8, "DD-PBE0": -14.9, "HISS": -15.4, "HSE06, relaxed": -14.6}, "range_in_decades": 1.2, "log10_of_D_at_the_edge": "the same", "proton's_over_deuteron's_in_r²SCAN": 1.5}, "300 °C": {"log10_of_D_in_cm²/s": {"r²SCAN": -11.8, "HSE06": -12.3, "DD-PBE0": -12.4, "HISS": -12.8, "HSE06, relaxed": -12.2}, "range_in_decades": 1.0, "log10_of_D_at_the_edge": "the same", "proton's_over_deuteron's_in_r²SCAN": 1.5}, "400 °C": {"log10_of_D_in_cm²/s": {"r²SCAN": -10.2, "HSE06": -10.6, "DD-PBE0": -10.6, "HISS": -11.0, "HSE06, relaxed": -10.5}, "range_in_decades": 0.9, "log10_of_D_at_the_edge": "the same", "proton's_over_deuteron's_in_r²SCAN": 1.5}}, "Arrhenius_fit_of_D": {"activation_energy_eV": {"r²SCAN": 1.28, "HSE06": 1.35, "DD-PBE0": 1.35, "HSE06, relaxed": 1.32}, "log10_of_D0_in_cm²/s": {"r²SCAN": -0.6, "HSE06": -0.5, "DD-PBE0": -0.5, "HISS": -0.5, "HSE06, relaxed": -0.5}}, "notes": ["The defect was undone at 76 minima of charge +1, and gains of up to 0.48 eV were added back at 14 of all 341. Without that, r²SCAN's barrier in the search would be 1.66 eV and not 1.30."], "run_times": ["rough r²SCAN relaxations of a search, in our DFT code, 10 runs (168 atoms): 29 to 58 s each on 8 vCPUs (AMD EPYC).", "rough r²SCAN searches for saddles, from guesses or nudged elastic bands, with their descents, in our DFT code, 120 runs (169 atoms): 31 to 240 s each on one H200.", "rough r²SCAN relaxations of a search, in our DFT code, 72 runs (168 atoms): 8 to 23 s each on one H200.", "rough r²SCAN nudged elastic bands with twice the images, and their saddles and descents, in our DFT code (169 atoms): 53 s on one H200.", "rough r²SCAN searches for saddles, from guesses or nudged elastic bands, with their descents, in our DFT code, 16 runs (169 atoms): 94 to 446 s each on 8 vCPUs (AMD EPYC, Intel Xeon).", "r²SCAN relaxation and single point, in our DFT code, 6 runs (169 atoms): 12 to 24 s each on one H200.", "single points in HSE06, DD-PBE0, HISS, with the search for lower states, in our DFT code, 18 runs (169 atoms): 38 to 79 s each on one H200.", "HSE06 relaxation and single point, in our DFT code, 6 runs (169 atoms): 21 to 31 s each on one H200.", "the whole cell's rough r²SCAN force constants, by finite differences, in our DFT code, 18 runs (169 atoms): 124 to 248 s each on one H200.", "r²SCAN saddle search and single point, in our DFT code, 12 runs (169 atoms): 13 to 20 s each on one H200.", "HSE06 saddle search and single point, in our DFT code, 12 runs (169 atoms): 26 to 39 s each on one H200.", "the molecule H₂ in each method, in our DFT code (2 atoms): 149 s on 8 vCPUs (AMD EPYC).", "r²SCAN saddle search and single point, in our DFT code, 6 runs (169 atoms): 200 to 245 s each on 8 vCPUs (AMD EPYC).", "single points in HSE06, DD-PBE0, HISS, with the search for lower states, in our DFT code, 6 runs (169 atoms): 43 to 57 s each on one H100.", "HSE06 saddle search and single point, in our DFT code, 6 runs (169 atoms): 30 to 65 s each on one H100.", "the whole cell's rough r²SCAN force constants, by finite differences, in our DFT code, 6 runs (169 atoms): 146 to 197 s each on one H100."]}